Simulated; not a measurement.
{"title": "Infrared bands before and after a step. SiH₃CH₃(g) → SiH₂CH₃* + H*, at an adatom and the nearest rest atom (bare Si and bare Si) on Si(111)-2×2 with adatoms", "sort": "dissociative adsorption", "process": "epitaxy on Si from the vapour, or its doping, pretreatment or contamination", "equation": "SiH₃CH₃(g) → SiH₂CH₃* + H*", "surface": "Si(111)-2×2 with adatoms: one adatom over a second-layer atom (the T4 site) and one rest atom in each 2×2 unit, as a model of the clean face's larger reconstruction. It is clean. The site is an adatom and the nearest rest atom (Si and Si), which are bare. In the equation, * marks a group on the surface.", "molecules": ["methylsilane"], "series": [{"series": "dissociative adsorption, as the face changes (reaction: SiH₃CH₃(g) → SiH₂CH₃* + H*; crystal: Si; cover of the other sites: none)", "what_changes": "the face", "here": "(111)-2×2 with adatoms, at an adatom and the nearest rest atom (bare Si and bare Si)"}, {"series": "dissociative adsorption, as the reaction changes (crystal: Si; face: (111)-2×2 with adatoms; cover of the other sites: none; at an adatom and the nearest rest atom (bare Si and bare Si))", "what_changes": "the reaction", "here": "SiH₃CH₃(g) → SiH₂CH₃* + H*"}, {"series": "dissociative adsorption, as the crystal changes (reaction: SiH₃CH₃(g) → SiH₂CH₃* + H*; face: (111)-2×2 with adatoms; cover of the other sites: none; site: an adatom and the nearest rest atom)", "what_changes": "the crystal", "here": "Si, at an adatom and the nearest rest atom (bare Si and bare Si)"}], "method": {"structures": "The slab has 8 atomic layers, and was built at the bulk's r²SCAN+rVV10 lattice constants. Its lowest two layers are held, as is the underside's ending of H. The top's reconstruction and cover were chosen, and weren't tested against others. A learned potential (or in a few steps a rule) proposed the step's product, and r²SCAN+rVV10 in our DFT code relaxed it and the surface before the step. Lower forms may exist. The periodic cell is 13.31 by 13.31 Å at 60°, with about 10 Å of vacuum along z. For this record each method relaxed all but the 36 held atoms again, in that same cell, by our quasi-Newton optimiser on VASP's forces, to 0.015 eV/Å unless a doubt says otherwise.", "dft": "Plane-wave PAW DFT in VASP 6.6.1, with a cutoff of 520 eV, a 2×2 mesh of k-points shifted from Γ by 0.5 and 0.5 of a step, Gaussian smearing of 0.02 eV, a dipole correction, and no spin unless a note says so. A value is r²SCAN+rVV10's unless it names another method.", "vibrations": "Each method's force constants are from central differences of its forces, at ±0.03 Å, or ±0.015 Å for an H on C, N, O, F or another H. Only the atoms whose positions are listed move: the added and the reacting groups, some other groups whose bond to H the step stretches, shortens or turns, and some of the atoms that hold them. The others are held in place, and atoms that a translation of the slab relates share their constants.", "bands": "A band gathers nearby modes with one assignment, and gives their summed intensity and their mean wavenumber, weighted by the intensities of r²SCAN+rVV10's modes. Another method's modes, and those with every moving H replaced by D, are matched by overlap, and left out where that is poor. Modes under 300 cm⁻¹ aren't given, nor the slab's own, nor most that are dark because like groups move out of phase. A band's coupling is the kinetic energy that the held neighbours would have as free masses, as a share of its own. It's stated from 4%, where the band is less sure, and the band is left out from 8%, or from 30% for a ligand's own motion. Some that are given still lie among the slab's own phonons, and would mix with them.", "assignments": "Our code makes the assignments, by each bond's share of the potential energy and the bends' kinetic energies. Shares are rough for bends, and for bonds in a ring or a bridge, so a name with a share under half is unsure too. “On” lists a group's bonded neighbours, and a dash says nothing of a bond's order. Symmetric and antisymmetric compare a bridge's bonds to like atoms, and otherwise the like bonds of the atom that is named first. A force constant is the Cartesian one between the bond's two atoms, along the bond, and not a valence one.", "intensities": "An intensity is the usual double-harmonic one, per mole of cells, for only the named directions of the field. The normal one is from the slope of the whole cell's dipole, so it includes the slab's screening, and is that for a field in the vacuum. That slope is found from the forces in fields of ±0.1 V/Å. The in-plane one sums both directions, from PBEsol's Born charges by perturbation theory, with no dipole correction. These are rough on so few k-points, and what their sum misses zero by is taken off the slab's own heavy atoms. ", "anharmonicity": "“With anharmonicity” is an estimate for stretches of H, which takes each bond as a Morse oscillator whose exponent is from DFT's forces at ±0.06 Å, with one exponent for all of a carbon's H. It's rough for hydrogen-bonded groups."}, "known_errors": ["Against 31 measured bands of groups on semiconductors, r²SCAN+rVV10's wavenumbers (with anharmonicity for stretches of H, and otherwise harmonic) are a median 0.6% off, or 12 cm⁻¹, with 12 too high. 30 are within 6%, and the worst is 7% off. Of 23 differences of 20 cm⁻¹ or more between like bands, 23 have the right sign, and their median error is 30%. That passed our marks, which were a median of 2.5%, nine in ten within 6%, four signs in five, and differences to 50%.", "Intensities weren't checked on surfaces. In 21 measured bands of 8 small gases, r²SCAN+rVV10's are a median 18% off, and lie between 0.7 and 1.6 times the measured ones, which are themselves unsure by 10 to 20%.", "On 10 structures, letting one more shell of atoms move moved the bands above 1200 cm⁻¹ by a median of under 0.1% (at most 0.9%), and moved or split the lower ones by a median 0.7% (at most 7.4%). The former's intensities of over 10 km/mol changed by a median of under 1% (at most 87%).", "On 10 structures, a cutoff of 800 eV with finer grids (or on a metal a finer k-mesh and semicore shells) moved the bands above 1200 cm⁻¹ by a median 0.4% (at most 0.9%), and moved or split the lower ones by a median 0.2% (at most 2.1%). The former's intensities of over 10 km/mol changed by a median 3% (at most 25%).", "Wavenumbers are unscaled, and are for this one structure at rest, with its periodic images moving in phase. Overtones, Fermi resonances, line widths, temperature, other conformers and sites, and coupling to groups that are held are all left out."], "after_the_step": {"moving_atoms": "Si₃CH₆", "modes_given": "19 of 30", "bands": [{"assignment": "antisymmetric C–H stretch of CH₃ on Si", "at": "C113", "modes": 2, "harmonic_per_cm": {"r²SCAN+rVV10": 3106, "rev-vdW-DF2": 3013, "PBEsol": 3035}, "with_anharmonicity_per_cm": 2978, "harmonic_with_D_per_cm": 2298, "normal_intensity_km_per_mol": {"r²SCAN+rVV10": 1.4, "rev-vdW-DF2": 1.5, "PBEsol": 0.2}, "in_plane_intensity_km_per_mol": {"PBEsol": 1.6}, "bond_Å": {"r²SCAN+rVV10": 1.093, "rev-vdW-DF2": 1.102, "PBEsol": 1.104}, "force_constant_eV_per_Å2": 30.3}, {"assignment": "symmetric C–H stretch of CH₃ on Si", "at": "C113", "modes": 1, "harmonic_per_cm": {"r²SCAN+rVV10": 3018, "rev-vdW-DF2": 2932, "PBEsol": 2943}, "with_anharmonicity_per_cm": 2890, "harmonic_with_D_per_cm": 2166, "normal_intensity_km_per_mol": {"r²SCAN+rVV10": 1.3, "rev-vdW-DF2": 1.2, "PBEsol": 0.9}, "in_plane_intensity_km_per_mol": {"PBEsol": 1.8}, "bond_Å": {"r²SCAN+rVV10": 1.093, "rev-vdW-DF2": 1.102, "PBEsol": 1.104}, "force_constant_eV_per_Å2": 30.3}, {"assignment": "antisymmetric Si–H stretch of SiH₂ on C and Si", "at": "Si112", "modes": 1, "harmonic_per_cm": {"r²SCAN+rVV10": 2179, "rev-vdW-DF2": 2109, "PBEsol": 2118}, "with_anharmonicity_per_cm": 2100, "harmonic_with_D_per_cm": 1574, "normal_intensity_km_per_mol": {"r²SCAN+rVV10": 0.4, "rev-vdW-DF2": 0.1, "PBEsol": 0.1}, "in_plane_intensity_km_per_mol": {"PBEsol": 130}, "bond_Å": {"r²SCAN+rVV10": 1.49, "rev-vdW-DF2": 1.502, "PBEsol": 1.504}, "force_constant_eV_per_Å2": 16.0}, {"assignment": "symmetric Si–H stretch of SiH₂ on C and Si", "at": "Si112", "modes": 1, "harmonic_per_cm": {"r²SCAN+rVV10": 2173, "rev-vdW-DF2": 2101, "PBEsol": 2109}, "with_anharmonicity_per_cm": 2094, "harmonic_with_D_per_cm": 1555, "normal_intensity_km_per_mol": {"r²SCAN+rVV10": 7.1, "rev-vdW-DF2": 7.5, "PBEsol": 6.0}, "in_plane_intensity_km_per_mol": {"PBEsol": 78}, "bond_Å": {"r²SCAN+rVV10": 1.49, "rev-vdW-DF2": 1.502, "PBEsol": 1.504}, "force_constant_eV_per_Å2": 16.0}, {"assignment": "Si–H stretch of SiH on four Si", "at": "Si110", "modes": 1, "harmonic_per_cm": {"r²SCAN+rVV10": 2108, "rev-vdW-DF2": 2031, "PBEsol": 2040}, "with_anharmonicity_per_cm": 2024, "harmonic_with_D_per_cm": 1518, "normal_intensity_km_per_mol": {"r²SCAN+rVV10": 55, "rev-vdW-DF2": 55, "PBEsol": 47}, "in_plane_intensity_km_per_mol": {"PBEsol": 2.1}, "bond_Å": {"r²SCAN+rVV10": 1.499, "rev-vdW-DF2": 1.512, "PBEsol": 1.515}, "force_constant_eV_per_Å2": 15.7}, {"assignment": "antisymmetric deformation of CH₃ on Si", "at": "C113", "modes": 2, "harmonic_per_cm": {"r²SCAN+rVV10": 1438, "rev-vdW-DF2": 1399, "PBEsol": 1373}, "harmonic_with_D_per_cm": 1038, "normal_intensity_km_per_mol": {"r²SCAN+rVV10": 0.0, "rev-vdW-DF2": 0.0, "PBEsol": 0.0}, "in_plane_intensity_km_per_mol": {"PBEsol": 1.0}}, {"assignment": "umbrella of CH₃ on Si", "at": "C113", "modes": 1, "harmonic_per_cm": {"r²SCAN+rVV10": 1261, "rev-vdW-DF2": 1232, "PBEsol": 1205}, "harmonic_with_D_per_cm": 990, "normal_intensity_km_per_mol": {"r²SCAN+rVV10": 1.8, "rev-vdW-DF2": 1.3, "PBEsol": 2.0}, "in_plane_intensity_km_per_mol": {"PBEsol": 0.4}}, {"assignment": "scissor of SiH₂ on C and Si", "at": "Si112", "modes": 1, "harmonic_per_cm": {"r²SCAN+rVV10": 931, "rev-vdW-DF2": 899, "PBEsol": 881}, "harmonic_with_D_per_cm": 687, "normal_intensity_km_per_mol": {"r²SCAN+rVV10": 2.1, "rev-vdW-DF2": 1.7, "PBEsol": 0.7}, "in_plane_intensity_km_per_mol": {"PBEsol": 80}}, {"assignment": "rock of CH₃ on Si", "at": "C113", "share_percent": 60, "mixed_with": "wag of SiH₂ on C and Si (22%)", "modes": 2, "harmonic_per_cm": {"r²SCAN+rVV10": 873, "rev-vdW-DF2": 847, "PBEsol": 831}, "range_per_cm": [866, 884], "by_field_per_cm": {"normal": 866, "in_plane": 884}, "harmonic_with_D_per_cm": 680, "normal_intensity_km_per_mol": {"r²SCAN+rVV10": 80, "rev-vdW-DF2": 71, "PBEsol": 70}, "in_plane_intensity_km_per_mol": {"PBEsol": 51}}, {"assignment": "Si–C stretch of CH₃ on Si", "at": "C113", "share_percent": 74, "mixed_with": "wag of SiH₂ on C and Si (17%)", "modes": 1, "harmonic_per_cm": {"r²SCAN+rVV10": 707, "rev-vdW-DF2": 686, "PBEsol": 694}, "harmonic_with_D_per_cm": 630, "normal_intensity_km_per_mol": {"r²SCAN+rVV10": 9.8, "rev-vdW-DF2": 11, "PBEsol": 7.1}, "in_plane_intensity_km_per_mol": {"PBEsol": 19}, "bond_Å": {"r²SCAN+rVV10": 1.871, "rev-vdW-DF2": 1.884, "PBEsol": 1.875}, "force_constant_eV_per_Å2": 14.2}, {"assignment": "wag of SiH₂ on C and Si", "at": "Si112", "share_percent": 38, "mixed_with": "rock of CH₃ on Si (38%); Si–C stretch of CH₃ on Si (23%)", "modes": 1, "harmonic_per_cm": {"r²SCAN+rVV10": 676, "rev-vdW-DF2": 653, "PBEsol": 641}, "harmonic_with_D_per_cm": 502, "normal_intensity_km_per_mol": {"r²SCAN+rVV10": 4.2, "rev-vdW-DF2": 4.6, "PBEsol": 7.6}, "in_plane_intensity_km_per_mol": {"PBEsol": 2.3}}, {"assignment": "twist of SiH₂ on C and Si", "at": "Si112", "share_percent": 70, "mixed_with": "rock of CH₃ on Si (25%)", "modes": 1, "harmonic_per_cm": {"r²SCAN+rVV10": 615, "rev-vdW-DF2": 593, "PBEsol": 580}, "harmonic_with_D_per_cm": 452, "normal_intensity_km_per_mol": {"r²SCAN+rVV10": 0.0, "rev-vdW-DF2": 0.0, "PBEsol": 0.0}, "in_plane_intensity_km_per_mol": {"PBEsol": 2.0}}, {"assignment": "bend of SiH on four Si", "at": "Si110", "modes": 2, "harmonic_per_cm": {"r²SCAN+rVV10": 574, "rev-vdW-DF2": 544, "PBEsol": 542}, "range_per_cm": [572, 577], "harmonic_with_D_per_cm": 422, "normal_intensity_km_per_mol": {"r²SCAN+rVV10": 0.0, "rev-vdW-DF2": 0.0, "PBEsol": 0.0}, "in_plane_intensity_km_per_mol": {"PBEsol": 650}}, {"assignment": "Si–Si stretch of SiH₂ on C and Si", "at": "Si112", "share_percent": 79, "mixed_with": "motion of the slab's own bonds (18%)", "modes": 1, "harmonic_per_cm": {"r²SCAN+rVV10": 449, "rev-vdW-DF2": 436, "PBEsol": 438}, "harmonic_with_D_per_cm": 439, "normal_intensity_km_per_mol": {"r²SCAN+rVV10": 0.0, "rev-vdW-DF2": 0.0, "PBEsol": 0.0}, "in_plane_intensity_km_per_mol": {"PBEsol": 0.0}, "bond_Å": {"r²SCAN+rVV10": 2.353, "rev-vdW-DF2": 2.362, "PBEsol": 2.354}, "force_constant_eV_per_Å2": 8.5}, {"assignment": "rock of SiH₂ on C and Si", "at": "Si112", "share_percent": 67, "mixed_with": "motion of the slab's own bonds (18%)", "modes": 1, "harmonic_per_cm": {"r²SCAN+rVV10": 444, "rev-vdW-DF2": 429, "PBEsol": 421}, "normal_intensity_km_per_mol": {"r²SCAN+rVV10": 0.0, "rev-vdW-DF2": 0.0, "PBEsol": 0.0}, "in_plane_intensity_km_per_mol": {"PBEsol": 1.1}}], "agreement": "rev-vdW-DF2's wavenumbers lie a mean 3.3% below r²SCAN+rVV10's, and it agrees on the order of 17 of 17 pairs of bands 20 to 200 cm⁻¹ apart. PBEsol's wavenumbers lie a mean 3.9% below r²SCAN+rVV10's, and it agrees on the order of 17 of 17 pairs of bands 20 to 200 cm⁻¹ apart.", "positions_Å": "Si3 5.54 1.92 16.54; Si110 9.99 1.92 17.81; Si112 5.47 1.85 18.89; C113 6.38 3.28 19.68; H114 5.96 4.24 19.37; H115 6.30 3.22 20.77; H116 7.44 3.27 19.42; H117 9.97 1.93 19.30; H118 6.06 0.55 19.33; H119 4.04 1.86 19.29"}, "difference_spectrum": {"about": "r²SCAN+rVV10's harmonic spectrum of the moving groups alone, after the step less before, for a field along the normal, with Gaussian lines 20 cm⁻¹ wide at half height. These are its largest peaks above 1000 cm⁻¹ that come from the bands given, each as the km/mol of one line of the same height. A band that only shifts makes a loss beside a gain, though one of the two can be too low or too weak to be listed. Gases aren't included. Nor are any groups that were held, whose intensities can change by as much or more, as an adsorbate screens or turns them.", "peaks": [{"per_cm": 3106, "gain": 1.4, "mostly": "antisymmetric C–H stretch of CH₃ on Si"}, {"per_cm": 3018, "gain": 1.3, "mostly": "symmetric C–H stretch of CH₃ on Si"}, {"per_cm": 2173, "gain": 7.4, "mostly": "symmetric Si–H stretch of SiH₂ on C and Si"}, {"per_cm": 2108, "gain": 55, "mostly": "Si–H stretch of SiH on four Si"}, {"per_cm": 1261, "gain": 1.8, "mostly": "umbrella of CH₃ on Si"}]}, "notes": ["No bands were calculated before the step, where the reacting site has only bare atoms."], "run_times": ["r²SCAN+rVV10 relaxation in VASP, after a rough warm-up in PBEsol (119 atoms): 693 s on 32 vCPUs (AMD EPYC).", "r²SCAN+rVV10 force constants and dipole derivatives by finite differences in VASP, after a rough warm-up in PBEsol, 3 runs (119 atoms): 3,931 to 11,566 s each on 32 vCPUs (AMD EPYC).", "r²SCAN+rVV10 forces in two fields along the normal in VASP, after a rough warm-up in PBEsol (119 atoms): 974 s on 32 vCPUs (AMD EPYC).", "rev-vdW-DF2 relaxation in VASP, after a rough warm-up in PBEsol (119 atoms): 1,504 s on 16 vCPUs (AMD EPYC).", "rev-vdW-DF2 force constants and dipole derivatives by finite differences in VASP, after a rough warm-up in PBEsol, 2 runs (119 atoms): 7,990 to 12,099 s each on 16 vCPUs (AMD EPYC, Intel Xeon).", "rev-vdW-DF2 forces in two fields along the normal in VASP, after a rough warm-up in PBEsol (119 atoms): 1,601 s on 16 vCPUs (AMD EPYC).", "PBEsol relaxation in VASP, after a rough warm-up in PBEsol (119 atoms): 822 s on 16 vCPUs (Intel Xeon).", "PBEsol force constants and dipole derivatives by finite differences in VASP, after a rough warm-up in PBEsol, 2 runs (119 atoms): 4,921 to 12,108 s each on 16 vCPUs (AMD EPYC).", "PBEsol Born charges by perturbation theory in VASP, after a rough warm-up in PBEsol (119 atoms): 4,397 s on 16 vCPUs (AMD EPYC).", "PBEsol forces in two fields along the normal in VASP, after a rough warm-up in PBEsol (119 atoms): 738 s on 16 vCPUs (AMD EPYC)."]}